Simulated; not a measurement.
{"material": "amorphous SiO₂/largely crystalline HfO₂ with an oxide layer of 50% Lu and 50% Sc", "family": "dipole layers between amorphous silica and largely crystalline hafnia", "design": {"dopant": "Sc", "codopant": "Lu", "share": 50}, "added_cations_1e14_per_cm2": {"Lu": 3.63, "Sc": 3.63}, "method": "Learned potentials made this structure. NEP89 quenched the two films, and PET-MAD relaxed them, and then, with every mass set to 25 u, melted the middle of the stack at 5000 K, held it at 3200 K for 4.5 ps, cooled it to 1400 K in 9 ps and then to 100 K, and relaxed it. r²SCAN at 500 eV (PAW, Γ point, dipole correction) then relaxed it for up to 12 steps, towards 0.12 eV/Å. Atoms tagged 0 stayed where the potentials put them, and those tagged 2 moved as one body. The undoped stacks' and crystalline oxides' values were calculated beforehand in the DFT code, with the same PAW files. A threshold shift is the vacuum step of a blank, which is the same stack with a layer of HfO₂, less this stack's.", "check_against_measurements": "This method missed its check: for six elements, differences between mean shifts were 0.32 V off, where 0.25 was allowed and predicting no change gives 0.44. That supports a large change's direction, and not its size. The other quantities are unchecked. No measured shift was compared for Lu. Measured with Sc alone, in other stacks: −0.05 V for a whole film of its oxide, with fixed charge taken out (Adachi et al., ECS Transactions 11(4), 157, 2007).", "limits": "There is no silicon channel, gate metal or fixed charge, and the layer was put at the interface by hand. The potentials have no explicit long-range electrostatics. PET-MAD's energies favour large dipoles more than r²SCAN's do, so it probably exaggerates differences between layers. The slab's free faces can set its gap. The melt's height is fixed by an assumed volume for each oxide, which the added thickness mostly repeats.", "note": "This is one small glass. Its step scatters from glass to glass by 0.6 to 1.2 V, depending on the layer, so only the mean of many is a prediction. A state's shares are as the DFT code divides it among the atoms, and another division would give other shares.", "zero_of_the_shifts": "The blank only adds HfO₂ to HfO₂, which should shift nothing, yet its vacuum step lies 0.26 ± 0.05 V from that of the stack with no layer, for an unknown cause. So the zero of these shifts is unsure by about that much, and those from the blank were mostly more negative than the measured ones. This layer's mean shift is negative from the blank and positive from the stack with no layer, so the calculation doesn't show which way it moves a threshold.", "threshold_shift_of_all_cells_V": {"mean": -0.151, "standard_error": 0.079, "cells": 128, "mean_from_the_stack_with_no_layer": 0.113}, "r2SCAN": {"vacuum_step_hafnia_less_silica_eV": -1.436, "slab_gap_eV": 4.099, "highest_filled_state_shares": {"O": 0.87, "Si": 0.03, "Hf": 0.0, "Lu": 0.09, "Sc": 0.0}, "lowest_empty_state_shares": {"O": 0.38, "Si": 0.0, "Hf": 0.62, "Lu": 0.0, "Sc": 0.0}, "threshold_shift_V": 0.429, "largest_force_left_eV_per_angstrom": 1.59, "dopants": {"Lu": {"effective_coordination_number": 4.91, "oxygen_bond_angstrom": 2.193, "share_of_its_oxygens_on_Si": 0.55, "share_of_its_oxygens_on_Hf": 0.36}, "Sc": {"effective_coordination_number": 4.49, "oxygen_bond_angstrom": 2.072, "share_of_its_oxygens_on_Si": 0.5, "share_of_its_oxygens_on_Hf": 0.67}}, "Si_O_Si_bridges": 40, "oxygens_on_one_Si": 16, "O_O_bonds": 0}, "structure_from_the_learned_potentials": {"cell_angstrom": [10.5, 10.5, 29.0], "elements": "O Si O Si O O O O O O Si O Si O O O O Si O Si O O O Si O O Si O O O O Si Si Si O O Si O Si O O O O O O O Si Si Si O Si O Si Si O Si O O O O Si O Si Si O O O O O O Si O O Hf O O Hf Hf Hf Hf O Hf O O Hf O Hf Hf Hf Hf O Hf O O O Hf O O Hf Hf O O O O O O O O O O O Hf Hf O O O O O Hf O Hf Hf O Hf Hf O O O Hf O O O O O O O Hf O O O O O O O Lu O O O Lu Sc O O O O O Sc O O Sc O Lu Lu Sc O", "tags": "01110011101001001010010001100110000011100011000111010000011110111111101121121222211212222111122112211222212212121121222121121112222112111112121111111111111111111111", "positions_angstrom": [[3.092, 1.121, 7.811], [0.714, 9.496, 10.656], [5.506, 6.045, 9.67], [6.084, 7.323, 10.527], [2.183, 6.984, 6.02], [3.866, 6.94, 8.061], [1.829, 2.126, 9.898], [10.171, 8.547, 9.818], [7.929, 8.904, 15.441], [9.058, 6.115, 8.729], [9.506, 9.351, 15.526], [5.565, 9.463, 7.653], [1.804, 0.98, 8.777], [10.069, 6.279, 10.894], [3.583, 2.873, 5.997], [0.832, 9.074, 6.659], [9.121, 2.189, 10.897], [8.568, 6.41, 7.219], [1.817, 10.072, 9.621], [7.041, 9.083, 8.215], [3.903, 4.361, 8.294], [5.455, 9.357, 13.815], [1.005, 6.893, 8.332], [4.42, 4.039, 6.78], [9.868, 6.897, 6.33], [4.078, 4.987, 12.935], [5.541, 1.819, 11.402], [9.535, 0.22, 5.651], [8.294, 2.97, 8.28], [2.009, 3.648, 11.976], [10.324, 9.113, 14.11], [8.001, 0.454, 6.183], [0.483, 0.132, 6.385], [3.167, 1.306, 6.206], [6.786, 10.088, 5.445], [8.024, 4.979, 6.596], [2.709, 5.127, 12.05], [8.028, 4.447, 10.378], [8.544, 5.617, 11.301], [7.524, 7.674, 7.461], [7.779, 2.079, 6.005], [0.487, 0.898, 7.832], [6.84, 8.577, 9.726], [8.912, 5.283, 12.798], [7.997, 10.326, 7.712], [5.934, 3.531, 6.987], [3.774, 6.914, 6.416], [8.039, 2.912, 9.918], [2.628, 2.304, 11.328], [1.451, 8.736, 11.881], [7.532, 3.424, 6.928], [5.272, 0.277, 11.302], [3.947, 5.738, 9.167], [5.308, 9.598, 6.056], [4.627, 8.132, 5.705], [0.841, 7.464, 6.808], [4.285, 0.281, 5.639], [4.191, 2.656, 11.056], [4.88, 7.828, 11.41], [10.409, 0.118, 11.511], [9.388, 1.221, 12.193], [4.343, 5.45, 5.952], [10.273, 6.969, 9.416], [4.349, 5.173, 14.54], [6.609, 2.281, 10.268], [1.759, 6.095, 12.882], [2.538, 0.951, 12.236], [2.988, 5.626, 10.475], [8.115, 0.48, 12.809], [1.712, 0.873, 5.574], [6.478, 2.74, 14.41], [7.37, 6.747, 11.415], [3.866, 3.175, 21.548], [6.532, 8.452, 17.966], [5.898, 3.327, 17.947], [9.066, 8.421, 23.502], [1.622, 1.666, 18.077], [10.363, 3.17, 23.131], [2.452, 8.422, 22.03], [5.115, 3.17, 23.132], [6.586, 10.17, 21.74], [6.754, 1.512, 17.606], [2.815, 6.876, 17.746], [9.115, 6.67, 21.545], [9.041, 10.188, 19.478], [9.066, 1.423, 23.502], [10.363, 6.67, 23.13], [10.364, 10.169, 23.131], [7.7, 1.42, 22.027], [9.515, 6.172, 16.49], [2.681, 8.354, 19.913], [4.265, 3.242, 19.41], [7.685, 10.199, 17.972], [9.115, 10.169, 21.545], [3.817, 8.423, 23.506], [6.794, 5.105, 18.178], [0.615, 3.448, 18.642], [3.816, 4.927, 23.506], [2.45, 4.924, 22.031], [4.034, 6.66, 19.365], [5.386, 4.996, 19.73], [1.007, 4.921, 23.553], [3.816, 1.424, 23.505], [9.066, 4.922, 23.503], [1.338, 6.672, 21.742], [5.191, 1.105, 18.891], [9.116, 3.171, 21.544], [6.26, 8.42, 23.55], [10.323, 8.47, 16.654], [6.588, 3.17, 21.742], [8.009, 3.259, 14.456], [5.114, 10.17, 23.132], [9.846, 2.455, 15.399], [5.291, 9.296, 16.72], [6.259, 1.42, 23.553], [5.55, 6.622, 17.828], [1.337, 3.171, 21.743], [1.338, 10.172, 21.742], [7.701, 4.92, 22.027], [7.938, 1.465, 19.9], [2.45, 1.422, 22.031], [9.378, 6.94, 19.527], [10.477, 4.463, 16.053], [7.7, 8.421, 22.027], [3.84, 10.159, 19.419], [8.145, 6.982, 17.949], [2.806, 1.482, 19.928], [3.866, 10.172, 21.547], [5.114, 6.67, 23.131], [6.586, 6.67, 21.74], [3.866, 6.673, 21.546], [8.335, 4.87, 19.62], [10.427, 8.652, 19.476], [1.008, 8.421, 23.554], [8.506, 2.611, 17.503], [10.426, 1.07, 19.113], [9.363, 2.956, 19.316], [2.871, 4.922, 19.775], [0.263, 6.304, 18.202], [1.008, 1.42, 23.555], [6.378, 1.511, 15.532], [6.259, 4.919, 23.553], [5.185, 8.589, 19.436], [7.895, 8.42, 19.943], [3.995, 9.481, 12.21], [9.33, 0.488, 15.703], [2.384, 10.186, 17.983], [5.991, 2.207, 12.966], [0.045, 7.105, 13.022], [7.047, 10.296, 14.317], [5.241, 6.557, 14.7], [7.728, 5.197, 16.338], [3.153, 5.001, 15.557], [9.229, 6.747, 14.688], [10.317, 1.787, 13.453], [1.315, 10.333, 13.45], [1.06, 1.9, 16.203], [2.836, 9.308, 14.204], [1.434, 8.299, 18.121], [5.617, 4.074, 14.778], [1.922, 4.832, 17.31], [7.394, 5.6, 14.303], [4.406, 8.439, 15.168], [3.114, 3.06, 17.818]]}, "structure_after_r2SCAN": {"cell_angstrom": [10.5, 10.5, 29.0], "elements": "O Si O Si O O O O O O Si O Si O O O O Si O Si O O O Si O O Si O O O O Si Si Si O O Si O Si O O O O O O O Si Si Si O Si O Si Si O Si O O O O Si O Si Si O O O O O O Si O O Hf O O Hf Hf Hf Hf O Hf O O Hf O Hf Hf Hf Hf O Hf O O O Hf O O Hf Hf O O O O O O O O O O O Hf Hf O O O O O Hf O Hf Hf O Hf Hf O O O Hf O O O O O O O Hf O O O O O O O Lu O O O Lu Sc O O O O O Sc O O Sc O Lu Lu Sc O", "tags": "01110011101001001010010001100110000011100011000111010000011110111111101121121222211212222111122112211222212212121121222121121112222112111112121111111111111111111111", "positions_angstrom": [[3.092, 1.121, 7.811], [0.84, 9.499, 10.613], [5.472, 6.064, 9.734], [6.077, 7.353, 10.558], [2.183, 6.984, 6.02], [3.866, 6.94, 8.061], [1.776, 2.096, 9.926], [10.271, 8.43, 9.948], [7.892, 8.876, 15.454], [9.058, 6.115, 8.729], [9.423, 9.632, 15.484], [5.565, 9.463, 7.653], [1.804, 0.98, 8.777], [10.064, 6.153, 10.904], [3.583, 2.873, 5.997], [0.832, 9.074, 6.659], [9.058, 2.192, 10.834], [8.568, 6.41, 7.219], [1.91, 10.032, 9.539], [7.041, 9.083, 8.215], [3.903, 4.361, 8.294], [5.415, 9.458, 13.919], [1.005, 6.893, 8.332], [4.42, 4.039, 6.78], [9.868, 6.897, 6.33], [4.141, 5.102, 12.608], [5.481, 1.809, 11.25], [9.535, 0.22, 5.651], [8.294, 2.97, 8.28], [1.981, 3.699, 11.944], [10.377, 9.403, 14.178], [8.001, 0.454, 6.183], [0.483, 0.132, 6.385], [3.167, 1.306, 6.206], [6.786, 10.088, 5.445], [8.024, 4.979, 6.596], [2.668, 5.18, 11.931], [7.923, 4.437, 10.393], [8.52, 5.559, 11.331], [7.524, 7.674, 7.461], [7.779, 2.079, 6.005], [0.487, 0.898, 7.832], [6.849, 8.573, 9.732], [8.779, 5.26, 12.853], [7.997, 10.326, 7.712], [5.934, 3.531, 6.987], [3.774, 6.914, 6.416], [7.972, 2.906, 9.882], [2.597, 2.328, 11.332], [1.603, 8.813, 11.854], [7.532, 3.424, 6.928], [5.152, 0.274, 11.255], [3.947, 5.738, 9.167], [5.308, 9.598, 6.056], [4.627, 8.132, 5.705], [0.841, 7.464, 6.808], [4.285, 0.281, 5.639], [4.138, 2.676, 10.972], [4.923, 7.87, 11.49], [10.402, 0.11, 11.239], [9.398, 1.111, 12.004], [4.343, 5.45, 5.952], [10.301, 6.892, 9.436], [4.511, 5.307, 14.168], [6.536, 2.222, 10.09], [1.768, 6.157, 12.813], [2.544, 1.036, 12.328], [2.855, 5.682, 10.363], [8.134, 0.316, 12.579], [1.712, 0.873, 5.574], [6.606, 2.89, 14.107], [7.378, 6.762, 11.46], [4.414, 3.246, 20.914], [7.09, 8.513, 17.443], [6.373, 3.436, 17.414], [9.615, 8.493, 22.868], [2.098, 1.681, 17.457], [10.912, 3.241, 22.496], [3.0, 8.494, 21.395], [5.664, 3.242, 22.498], [7.135, 10.242, 21.106], [7.258, 1.628, 17.104], [3.351, 7.201, 17.035], [9.664, 6.741, 20.91], [9.661, 10.198, 18.784], [9.615, 1.495, 22.868], [10.912, 6.741, 22.496], [10.913, 10.241, 22.497], [8.249, 1.492, 21.392], [9.825, 5.9, 15.98], [3.222, 8.459, 19.275], [4.756, 3.212, 18.776], [7.939, 10.312, 17.685], [9.664, 10.241, 20.911], [4.366, 8.495, 22.872], [7.216, 5.204, 17.743], [1.096, 3.525, 17.997], [4.365, 4.998, 22.872], [2.999, 4.995, 21.396], [4.562, 6.816, 18.764], [5.818, 5.096, 19.19], [1.556, 4.992, 22.918], [4.365, 1.495, 22.871], [9.615, 4.994, 22.869], [1.887, 6.744, 21.107], [5.746, 1.335, 18.516], [9.666, 3.242, 20.91], [6.808, 8.491, 22.916], [10.27, 9.398, 16.897], [7.137, 3.241, 21.107], [8.186, 3.064, 14.175], [5.663, 10.241, 22.497], [9.918, 2.561, 15.017], [5.365, 9.573, 16.848], [6.808, 1.492, 22.919], [6.008, 6.733, 17.216], [1.886, 3.242, 21.109], [1.886, 10.244, 21.108], [8.25, 4.992, 21.393], [8.529, 1.539, 19.302], [2.999, 1.493, 21.397], [9.907, 7.01, 18.933], [10.84, 4.33, 15.444], [8.249, 8.492, 21.393], [4.529, 10.17, 18.668], [8.591, 6.909, 17.417], [3.321, 1.519, 19.275], [4.414, 10.243, 20.913], [5.663, 6.741, 22.496], [7.136, 6.742, 21.106], [4.415, 6.745, 20.912], [8.858, 4.929, 19.079], [11.045, 8.617, 19.196], [1.557, 8.492, 22.92], [8.982, 2.78, 17.01], [10.996, 1.173, 18.621], [9.9, 3.008, 18.813], [3.299, 5.087, 19.051], [0.726, 6.501, 17.421], [1.557, 1.491, 22.92], [6.304, 1.702, 15.242], [6.808, 4.991, 22.918], [5.778, 8.541, 19.089], [8.469, 8.445, 19.288], [3.953, 9.489, 12.296], [8.842, 0.692, 15.408], [2.897, 10.263, 17.359], [6.061, 2.242, 12.742], [0.236, 7.442, 12.792], [7.013, 10.47, 14.136], [5.19, 6.78, 14.426], [7.986, 5.174, 15.798], [3.372, 4.92, 15.172], [9.555, 7.037, 14.5], [10.356, 1.714, 13.207], [1.445, 10.713, 13.861], [1.127, 1.513, 15.662], [2.823, 9.346, 14.391], [1.886, 8.509, 17.653], [5.935, 4.38, 14.289], [2.398, 4.989, 16.998], [7.352, 6.287, 14.062], [4.361, 8.554, 15.361], [3.566, 3.063, 17.188]]}, "run_times": ["melt and quench of 2 cells with the learned potential PET-MAD, 64 runs (164 atoms): 2,068 to 5,318 s each on 4 vCPUs (AMD EPYC, Intel Xeon).", "r²SCAN relaxation, 128 runs (164 atoms): 130 to 958 s each on 16 vCPUs (AMD EPYC, Intel Xeon).", "HSE06 single point, 4 runs (164 atoms): 495 to 709 s each on 16 vCPUs (AMD EPYC)."]}